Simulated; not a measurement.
{"formula": "LaIr2Sn4", "space_group": "Pnma", "property": "Mössbauer parameters", "of": {"nucleus": "193Ir"}, "method": {"name": "r²SCAN", "program": "dft", "known_error": "These runs use's own PAW data, which differ from the ground state's."}, "notes": ["Spin–orbit coupling is left out, which can move the gradients at and beside Ir and Sn. In our tests it moved some heavy elements' by next to nothing, and Bi's in Bi₂Se₃ by over half.", "Where the asymmetry is near 1, the signs and Vzz's axis say little."], "caution": "Some of these results are doubtful; see the notes after them.", "values": {"sites": {"Ir1": {"isomer_shift_mm_per_s": -0.46, "quadrupole_splitting_mm_per_s": -0.53, "Vzz_1e21_V_per_m2": -3.06, "asymmetry": 0.9, "Vzz_axis": "along b"}, "Ir2": {"isomer_shift_mm_per_s": -0.35, "quadrupole_splitting_mm_per_s": -0.81, "Vzz_1e21_V_per_m2": -4.9, "asymmetry": 0.7, "Vzz_axis": "along b"}}, "mean_isomer_shift_mm_per_s": -0.4}, "structure": {"cell": {"a": 18.565, "b": 4.523, "c": 7.258}, "sites": [["La", "4c", 0.1416, 0.25, 0.0044], ["Ir", "4c", 0.2133, 0.25, 0.5186], ["Ir", "4c", 0.4654, 0.25, 0.7521], ["Sn", "4c", 0.0672, 0.25, 0.4778], ["Sn", "4c", 0.305, 0.25, 0.2244], ["Sn", "4c", 0.318, 0.25, 0.8066], ["Sn", "4c", 0.4681, 0.25, 0.3657]], "relaxed_in": "r²SCAN", "starting_structure": "a calculated one from the Alexandria database"}, "ground_state": {"method": "r²SCAN", "program": "dft", "energy_above_hull_meV_per_atom": 0, "magnetic_order": "none"}, "notes_on_the_results": {"notes": ["The parameters are for atoms at rest. Velocities are for the γ ray of 73 keV. The splitting has the sign of eQVzz, for the ground level's tabulated quadrupole moment Q of +751 mb (Stone, IAEA, INDC(NDS)-0833, 2021). A site's number counts its element's sites in the structure's order.", "At Ir1, a coarser mesh of k-points changes the quadrupole splitting by 0.06 mm/s.", "At Ir2, a coarser mesh of k-points changes the quadrupole splitting by 0.12 mm/s.", "By Löwdin's projections in the DFT code, Ir1's d orbitals hold 8.19 electrons, and dxy + dx²−y² − (dxz + dyz)/2 − dz² is 0.00, with z along the axis of Vzz; Ir2's d orbitals hold 8.19 electrons, and dxy + dx²−y² − (dxz + dyz)/2 − dz² is −0.01, with z along the axis of Vzz. These counts move charge from anions to cations, so they compare only between sites with like neighbours, and to about 0.03 electron. A positive imbalance makes Vzz more positive, but uneven p orbitals, which aren't counted, often outweigh it.", "The isomer shift is against Ir metal, from the density at the nucleus by a straight line that is fitted to the measured shifts of 7 sites. So few sites make the known error itself unsure, and five of them are complex ions, which we calculated in salts of our own choice."]}, "run_times": {"this_property": ["r²SCAN single point with electric field gradients (28 atoms, 160 k-points): 3.0 min on 4 vCPUs (Intel Xeon).", "r²SCAN single point with electric field gradients on a coarser k-mesh as a check (28 atoms, 100 k-points): 2.9 min on 4 vCPUs (Intel Xeon).", "r²SCAN single point (28 atoms, 140 k-points): 67 s on 16 vCPUs (Intel Xeon).", "Together these used 41 vCPU-minutes."]}}